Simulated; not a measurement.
{"material": "HfO2 with La on 12.5% of the cation sites and compensating vacancies on 3.12% of the O sites, with the dopants filling adjacent cation planes in turn, normal to the polar phase's b axis, stress-free", "series": ["HfO2 with 4 La on cation sites and 2 anion vacancies, in a cell of 32 formula units, stress-free: the dopants' arrangement changes", "HfO2 with 4 X on cation sites and 2 anion vacancies, in a cell of 32 formula units, with the dopants filling adjacent cation planes in turn, normal to the polar phase's b axis, stress-free: the element X changes", "HfO2 with 2n La on cation sites and n anion vacancies, in a cell of 32 formula units, with the dopants filling adjacent cation planes in turn, normal to the polar phase's b axis, stress-free: the number n changes"], "method": "Plane-wave PAW DFT in our DFT code, with static nuclei, in a neutral periodic cell of 32 formula units, Hf28La4O62. Structures were searched with the learned potential PET-MAD, which also proposed the steps, and relaxed on r²SCAN+rVV10's forces at the k-point (¼, ¼, ¼). Values in r²SCAN, PBEsol and LDA are each relaxed again in that functional, on its own lattice, and HSE06's are single points on the r²SCAN+rVV10 structures. Energies, gaps and charges are taken on four k-points that include Γ, after a search for lower electronic states, which also tries spin in the main method, and in the others if the gap is narrow. A gap is between the last filled and the first empty level there, a defect's included. The smooth cutoff is centred at 570 eV, or 510 eV in HSE06. The cell's edges are free and its angles held, but for the monoclinic phase's own. The polar phase's long axis is a, its polar and spacer layers alternate along b, and its polar axis is c. Space groups are those of the pure oxides. Each phase was tested for a plateau by relaxing its atoms further, towards 0.001 eV/Å, and then its cell if they moved, and any fall of over 0.5 meV per formula unit was kept. Coordinations are Hoppe's effective ones, with their weighted bond lengths. PET-MAD tried each compensating vacancy or guest anion on each site in turn, separately in each stress-free phase. With several such vacancies that reaches only a few of their arrangements, so a phase's lowest one may lie several to tens of meV per formula unit under the one that is given. The search for the tetragonal phase leans against forms in which Hf and Zr lose their eighth bond, and of two searches for a sevenfold phase, one that keeps it whole is preferred to one that half collapses. Two cells' levels are lined up by the mean electrostatic potential at their O atoms. There is no vibrational, surface or interface energy.", "known_errors": ["The checks against measurements give mean differences, for r²SCAN+rVV10 unless another method is named. Our marks were set beforehand. A value's is in brackets, and changes between compositions or stresses have to be within 50% of their size, with 80% going the right way.", "The polar phase's lattice constants, against measured ones of HfO2 with Ce, Y or Zr and of ZrO2: 0.6% off on 16 values (mark 1%). This met our marks.", "The HSE06 gap, against a film of Hf0.5Zr0.5O2: 6% too high on 1 value (mark 10%). This met our marks.", "The tetragonal phase's energy over the monoclinic's at 0 K, against the heats of that change in hot HfO2 and ZrO2: 28% too high on 2 values (mark 30%); the change is 98% off. This missed our marks.", "Whether the dopants with which one lab found a high remanent polarisation (Y, La, Sr, Ba, Nd, Sm and Er) favour polar over monoclinic HfO2, at 6.25%, more than those with a low one (Al, Ga, In, Mg, Co and Ni): 42 of 42 pairs go the right way. This met our marks. The order within either group wasn't tested.", "Which way HfO2's phases move with more Y, Sr, Ba, Mg or Ce, against experiment: 5 of 6 go the right way. This met our marks. The wrong one is Mg's.", "Other dopants weren't checked, nor the effects of vacancies or strain.", "VASP's r²SCAN+rVV10 differs by 6% on 23 energies (of 36 meV per formula unit on average).", "In undoped crystals, on 33 energies (of 47 meV per formula unit on average), the differences from the RPA are 6% for r²SCAN+rVV10, 33% for r²SCAN, 13% for PBEsol, 35% for LDA and 50% for HSE06.", "A doped cell's stress-free phases are searched twice, the second time harder. So a lower form may remain.", "Another quasi-random arrangement of the dopants changed 84 energies between phases by 24% on average, and 28 meV per formula unit at most."], "doubts": ["Some of these results are doubtful; see the notes after them."], "energy_over_the_polar_phase_meV_per_formula_unit": {"monoclinic (P2₁/c)": {"r²SCAN+rVV10": -15.8, "r²SCAN": -29.9, "PBEsol": -25.3, "LDA": -14.4, "HSE06": -36.8, "methods_agree_on_the_sign": "yes"}, "antipolar orthorhombic (Pbca)": {"r²SCAN+rVV10": -13.1, "r²SCAN": -10.0, "PBEsol": -10.6, "LDA": -12.3, "HSE06": -7.3, "methods_agree_on_the_sign": "yes"}, "tetragonal (P4₂/nmc)": {"r²SCAN+rVV10": -11.4, "r²SCAN": -6.4, "PBEsol": -11.3, "LDA": -20.8, "HSE06": -9.1, "methods_agree_on_the_sign": "yes"}, "non-polar orthorhombic (Pbcn)": {"r²SCAN+rVV10": 59.9, "r²SCAN": 31.1, "PBEsol": 58.6, "HSE06": 20.5, "methods_agree_on_the_sign": "yes among these, but there is no value in LDA"}}, "lowest_of_these": {"r²SCAN+rVV10": "monoclinic", "r²SCAN": "monoclinic", "PBEsol": "monoclinic", "LDA": "tetragonal", "HSE06": "monoclinic"}, "changes": {"from": "HfO2 with La on 12.5% of the cation sites and compensating vacancies on 3.12% of the O sites, stress-free", "the polar phase's own energy, in meV per formula unit": {"r²SCAN+rVV10": 5.7, "r²SCAN": 6.0, "PBEsol": 4.3, "HSE06": 5.6, "methods_agree_on_the_sign": "yes"}, "the monoclinic (P2₁/c) phase's energy over the polar phase's, in meV per formula unit": {"r²SCAN+rVV10": -13.3, "r²SCAN": -11.2, "PBEsol": -7.9, "LDA": -11.5, "HSE06": -7.4, "methods_agree_on_the_sign": "yes"}, "the antipolar orthorhombic (Pbca) phase's energy over the polar phase's, in meV per formula unit": {"r²SCAN+rVV10": -9.1, "r²SCAN": -9.3, "PBEsol": -9.1, "LDA": -9.2, "HSE06": -10.0, "methods_agree_on_the_sign": "yes"}, "the tetragonal (P4₂/nmc) phase's energy over the polar phase's, in meV per formula unit": {"HSE06": 6.0, "methods_agree_on_the_sign": "too close to tell", "note": "In the other case the tetragonal cell has lost many of its eighth bonds, and the tetragonal cell is closer to cubic than to tetragonal."}, "the non-polar orthorhombic (Pbcn) phase's energy over the polar phase's, in meV per formula unit": {"r²SCAN+rVV10": 9.2, "r²SCAN": 2.9, "HSE06": -7.2, "methods_agree_on_the_sign": "no among these, but there is no value in PBEsol and LDA", "note": "The other case's record lists a doubt on this."}, "the polar phase's gap, in eV": {"r²SCAN+rVV10": -0.69, "r²SCAN": -0.62, "PBEsol": -0.5, "LDA": -0.5, "HSE06": -0.67, "methods_agree_on_the_sign": "yes"}, "the polar phase's last filled and first empty levels, in eV": {"HSE06": [0.11, -0.56]}}, "phases": {"polar orthorhombic (Pca2₁)": {"search": "PET-MAD relaxed 267 starts, of which 184 kept this phase, and r²SCAN+rVV10 refined 18.", "r²SCAN+rVV10": {"a_b_c_A": [5.272, 5.109, 5.123], "volume_per_cation_site_A3": 34.49, "by_element": {"La": {"coordination": 6.8, "bond_A": 2.392, "bader_charge_e": 2.13}, "Hf": {"coordination": 6.5, "bond_A": 2.13, "bader_charge_e": 2.72}, "O": {"coordination": 3.3, "bond_A": 2.143, "bader_charge_e": -1.36}}, "mean_anion_shifts_from_fluorite_A": {"tetragonal_along_a": 0.322, "polar_along_c": 0.256, "antipolar_along_c": 0.259}, "rms_shift_from_the_pure_phase_A": 0.21}, "r²SCAN": {"a_b_c_A": [5.29, 5.122, 5.138]}, "PBEsol": {"a_b_c_A": [5.265, 5.105, 5.119]}, "LDA": {"a_b_c_A": [5.216, 5.065, 5.074]}, "gap_eV": {"r²SCAN+rVV10": 3.8, "r²SCAN": 3.9, "PBEsol": 3.48, "LDA": 3.42, "HSE06": 4.97}, "lowest_sites_found": [{"what": "anion vacancy", "bonded_sites": ["Hf", "La", "La"], "nearest_dopant_A": 2.1, "nearest_vacancy_A": 3.0}, {"what": "anion vacancy", "bonded_sites": ["Hf", "Hf", "La"], "nearest_dopant_A": 2.0, "nearest_vacancy_A": 3.0}]}, "monoclinic (P2₁/c)": {"search": "PET-MAD relaxed 251 starts, of which 175 kept this phase, and r²SCAN+rVV10 refined 18.", "r²SCAN+rVV10": {"a_b_c_A": [5.315, 5.176, 5.205], "angles_deg": [90.0, 90.0, 97.4], "volume_per_cation_site_A3": 35.5, "by_element": {"La": {"coordination": 6.2, "bond_A": 2.383, "bader_charge_e": 2.13}, "Hf": {"coordination": 6.5, "bond_A": 2.122, "bader_charge_e": 2.71}, "O": {"coordination": 3.3, "bond_A": 2.137, "bader_charge_e": -1.36}}}, "r²SCAN": {"a_b_c_A": [5.342, 5.197, 5.209], "angles_deg": [90.0, 90.0, 97.5]}, "PBEsol": {"a_b_c_A": [5.311, 5.177, 5.204], "angles_deg": [90.0, 90.0, 97.7]}, "LDA": {"a_b_c_A": [5.253, 5.129, 5.168], "angles_deg": [90.0, 90.0, 97.7]}, "gap_eV": {"r²SCAN+rVV10": 3.8, "r²SCAN": 3.91, "PBEsol": 3.44, "LDA": 3.35, "HSE06": 4.93}, "last_filled_and_first_empty_levels'_shifts_from_the_polar_phase_eV": {"HSE06": [-0.14, -0.18]}, "lowest_sites_found": [{"what": "anion vacancy", "bonded_sites": ["Hf", "La", "La"], "nearest_dopant_A": 2.0, "nearest_vacancy_A": 3.9}, {"what": "anion vacancy", "bonded_sites": ["Hf", "Hf", "La"], "nearest_dopant_A": 2.1, "nearest_vacancy_A": 3.9}]}, "antipolar orthorhombic (Pbca)": {"search": "PET-MAD relaxed 187 starts, of which 178 kept this phase, and r²SCAN+rVV10 refined 17.", "r²SCAN+rVV10": {"a_b_c_A": [5.261, 5.083, 5.129], "volume_per_cation_site_A3": 34.29, "by_element": {"La": {"coordination": 6.8, "bond_A": 2.395, "bader_charge_e": 2.13}, "Hf": {"coordination": 6.6, "bond_A": 2.132, "bader_charge_e": 2.72}, "O": {"coordination": 3.3, "bond_A": 2.144, "bader_charge_e": -1.36}}}, "r²SCAN": {"a_b_c_A": [5.273, 5.1, 5.145]}, "PBEsol": {"a_b_c_A": [5.255, 5.082, 5.125]}, "LDA": {"a_b_c_A": [5.211, 5.039, 5.079]}, "gap_eV": {"r²SCAN+rVV10": 3.73, "r²SCAN": 3.82, "PBEsol": 3.42, "LDA": 3.34, "HSE06": 4.9}, "last_filled_and_first_empty_levels'_shifts_from_the_polar_phase_eV": {"HSE06": [0.02, -0.05]}, "lowest_sites_found": [{"what": "anion vacancy", "bonded_sites": ["Hf", "La", "La"], "nearest_dopant_A": 2.1, "nearest_vacancy_A": 3.0}, {"what": "anion vacancy", "bonded_sites": ["Hf", "Hf", "La"], "nearest_dopant_A": 2.0, "nearest_vacancy_A": 3.0}]}, "tetragonal (P4₂/nmc)": {"search": "PET-MAD relaxed 339 starts, of which 180 kept this phase, and r²SCAN+rVV10 refined 18.", "r²SCAN+rVV10": {"a_b_c_A": [5.162, 5.155, 5.131], "volume_per_cation_site_A3": 34.13, "by_element": {"La": {"coordination": 7.8, "bond_A": 2.45, "bader_charge_e": 2.15}, "Hf": {"coordination": 6.7, "bond_A": 2.139, "bader_charge_e": 2.73}, "O": {"coordination": 3.3, "bond_A": 2.157, "bader_charge_e": -1.37}}, "rms_shift_from_the_pure_phase_A": 0.41, "share_of_Hf_and_Zr_with_eight_bonds_of_those_that_vacancies_allow": 0.33}, "r²SCAN": {"a_b_c_A": [5.181, 5.167, 5.143]}, "PBEsol": {"a_b_c_A": [5.155, 5.148, 5.127]}, "LDA": {"a_b_c_A": [5.104, 5.106, 5.085]}, "gap_eV": {"r²SCAN+rVV10": 4.32, "r²SCAN": 4.34, "PBEsol": 3.81, "LDA": 3.81, "HSE06": 5.46}, "last_filled_and_first_empty_levels'_shifts_from_the_polar_phase_eV": {"HSE06": [0.0, 0.49]}, "lowest_sites_found": [{"what": "anion vacancy", "bonded_sites": ["Hf", "Hf", "Hf", "La"], "nearest_dopant_A": 2.4, "nearest_vacancy_A": 4.0}, {"what": "anion vacancy", "bonded_sites": ["Hf", "Hf", "Hf", "La"], "nearest_dopant_A": 2.4, "nearest_vacancy_A": 4.0}]}, "non-polar orthorhombic (Pbcn)": {"search": "PET-MAD relaxed 235 starts, of which 201 kept this phase, and r²SCAN+rVV10 refined 18.", "r²SCAN+rVV10": {"a_b_c_A": [5.561, 5.073, 5.178], "volume_per_cation_site_A3": 36.52, "by_element": {"La": {"coordination": 6.7, "bond_A": 2.418, "bader_charge_e": 2.16}, "Hf": {"coordination": 5.7, "bond_A": 2.087, "bader_charge_e": 2.72}, "O": {"coordination": 2.8, "bond_A": 2.104, "bader_charge_e": -1.37}}}, "r²SCAN": {"a_b_c_A": [5.638, 5.068, 5.205]}, "PBEsol": {"a_b_c_A": [5.544, 5.075, 5.17]}, "gap_eV": {"r²SCAN+rVV10": 4.24, "r²SCAN": 4.23, "PBEsol": 3.83, "HSE06": 5.36}, "last_filled_and_first_empty_levels'_shifts_from_the_polar_phase_eV": {"HSE06": [-0.37, 0.02]}, "lowest_sites_found": [{"what": "anion vacancy", "bonded_sites": ["Hf", "La", "La"], "nearest_dopant_A": 2.1, "nearest_vacancy_A": 5.3}, {"what": "anion vacancy", "bonded_sites": ["Hf", "Hf", "La"], "nearest_dopant_A": 2.0, "nearest_vacancy_A": 5.3}]}}, "r²SCAN+rVV10_structure_of_the_polar_phase": {"cell_A": [[10.543, 0.0, 0.0], [0.0, 10.218, 0.0], [0.0, 0.0, 10.245]], "fractional_positions": {"La": "0.0006 0.9990 0.0118; 0.0026 0.0012 0.4831; 0.2439 0.0063 0.7520; 0.7489 0.9934 0.7492", "Hf": "0.9832 0.2537 0.2520; 0.9887 0.2478 0.7523; 0.0191 0.5047 0.0010; 0.0224 0.5116 0.5003; 0.9926 0.7317 0.2361; 0.9737 0.7055 0.7486; 0.2390 0.0177 0.2580; 0.2640 0.2445 0.0016; 0.2633 0.2447 0.5029; 0.2392 0.5109 0.2507; 0.2371 0.5078 0.7521; 0.2732 0.7432 0.9992; 0.2736 0.7413 0.4978; 0.5156 0.0173 0.0033; 0.5184 0.0163 0.4976; 0.4835 0.2458 0.2502; 0.4883 0.2445 0.7523; 0.5147 0.5105 0.0024; 0.5133 0.5064 0.4969; 0.4841 0.7497 0.2499; 0.4817 0.7374 0.7472; 0.7326 0.0191 0.2436; 0.7652 0.2502 0.9993; 0.7649 0.2491 0.5067; 0.7316 0.5128 0.2506; 0.7273 0.5019 0.7504; 0.7620 0.7401 0.9988; 0.7518 0.7340 0.5020", "O": "0.1390 0.1470 0.1323; 0.1265 0.1661 0.3690; 0.1276 0.1569 0.6216; 0.1222 0.1643 0.8787; 0.0708 0.4191 0.1825; 0.1884 0.4210 0.4345; 0.0665 0.4225 0.6804; 0.1874 0.4158 0.9340; 0.1364 0.6511 0.1242; 0.1145 0.6520 0.3750; 0.1300 0.6545 0.6233; 0.1123 0.6360 0.8738; 0.0631 0.9140 0.2421; 0.2045 0.9160 0.4509; 0.1671 0.8827 0.9287; 0.3835 0.1115 0.1308; 0.3687 0.1114 0.3774; 0.3959 0.1180 0.6181; 0.3761 0.1195 0.8852; 0.3199 0.3483 0.1807; 0.4331 0.3445 0.4267; 0.3148 0.3400 0.6851; 0.4323 0.3510 0.9299; 0.3860 0.6110 0.1259; 0.3688 0.6097 0.3720; 0.3841 0.5944 0.6229; 0.3674 0.6093 0.8746; 0.3172 0.8485 0.1747; 0.4419 0.8440 0.4240; 0.3207 0.8169 0.6733; 0.4267 0.8532 0.9172; 0.6289 0.1545 0.1248; 0.6144 0.1424 0.3708; 0.6298 0.1530 0.6173; 0.6146 0.1500 0.8797; 0.5689 0.4163 0.1818; 0.6855 0.4175 0.4284; 0.5655 0.4103 0.6756; 0.6786 0.4143 0.9288; 0.6357 0.6509 0.1296; 0.6127 0.6463 0.3766; 0.6319 0.6431 0.6288; 0.6150 0.6482 0.8781; 0.5676 0.9176 0.1887; 0.7148 0.9107 0.4227; 0.5676 0.8925 0.6564; 0.6731 0.9083 0.9559; 0.8700 0.1286 0.1345; 0.8561 0.1308 0.3680; 0.8878 0.1288 0.6227; 0.8674 0.1312 0.8767; 0.8207 0.3601 0.1737; 0.9320 0.3591 0.4232; 0.8164 0.3461 0.6819; 0.9329 0.3505 0.9307; 0.8846 0.6117 0.1168; 0.8681 0.6419 0.3703; 0.8700 0.5918 0.6189; 0.8637 0.5958 0.8714; 0.8362 0.8547 0.1606; 0.8920 0.8370 0.6117; 0.8982 0.8375 0.8740"}}, "notes_on_the_results": {"doubts": ["The cell that is listed as tetragonal is so only on average. It has distorted with the cell's own period, and only 33% of the Hf and Zr that could have eight bonds keep them. An undistorted tetragonal phase would lie higher.", "In LDA, the Pbcn phase relaxed to a structure nearer to the tetragonal phase. It ended 0.48 Å rms from the pure tetragonal phase, with 12 atoms over 0.7 Å from its sites, and 40% of the way to the antipolar phase."]}, "run_times": ["one phase's search with PET-MAD, and its r²SCAN+rVV10 relaxations in our DFT code, 10 runs (94 atoms): 921 to 5,487 s each on 8 vCPUs (AMD EPYC, AMD EPYC 9755, Intel Xeon).", "tighter r²SCAN+rVV10 relaxations of the phases in our DFT code, 5 runs (94 atoms): 66 to 127 s each on 8 vCPUs (AMD EPYC 9755).", "r²SCAN+rVV10 single points in our DFT code, with a search for lower electronic states and Bader charges (94 atoms): 1,399 s on 8 vCPUs (AMD EPYC).", "the phases, bands and saddle relaxed again in r²SCAN, in our DFT code, with steps from PET-MAD (94 atoms): 1,395 s on 8 vCPUs (AMD EPYC).", "tighter r²SCAN relaxations of the phases in our DFT code (94 atoms): 290 s on 8 vCPUs (AMD EPYC).", "r²SCAN single points in our DFT code, with a search for lower electronic states (94 atoms): 1,313 s on 8 vCPUs (AMD EPYC 9755).", "the phases, bands and saddle relaxed again in PBEsol, in our DFT code, with steps from PET-MAD (94 atoms): 2,048 s on 8 vCPUs (AMD EPYC).", "tighter PBEsol relaxations of the phases in our DFT code (94 atoms): 377 s on 8 vCPUs (AMD EPYC 9755).", "PBEsol single points in our DFT code, with a search for lower electronic states (94 atoms): 241 s on 8 vCPUs (AMD EPYC 9755).", "the phases, bands and saddle relaxed again in LDA, in our DFT code, with steps from PET-MAD (94 atoms): 2,033 s on 8 vCPUs (AMD EPYC).", "tighter LDA relaxations of the phases in our DFT code (94 atoms): 214 s on 8 vCPUs (AMD EPYC 9755).", "LDA single points in our DFT code, with a search for lower electronic states (94 atoms): 193 s on 8 vCPUs (AMD EPYC 9755).", "HSE06 single points in our DFT code, with a search for lower electronic states, 2 runs (94 atoms): 75 to 91 s each on one H100."]}